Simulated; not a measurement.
{"formula": "V3Zn3N", "space_group": "Fd-3m", "property": "orbital make-up of the electronic states", "method": {"name": "r²SCAN, with Löwdin's projections of the states", "program": "our DFT code", "known_error": "In our tests on 61 crystals, our DFT code and VASP agreed within 0.05 eV on a centre and 1 point on a share nine times in ten, but another choice of orbitals often changes a share by 10 to 60% of itself, and typically moves a centre by 0.1 eV, or by 0.3 for an early metal's d and 0.7 for a metal's p."}, "notes": ["Our DFT code projects the states on free atoms' orbitals, made orthogonal by Löwdin's method, and our own script averages over energy, so counts and shares are approximate.", "A shell's centre is the mean energy of the middle 80% of its filled states, over all its element's atoms, and its marks are the means around their 10% and 90% points. Its count includes its share of the bonds, so a formally empty shell has one too.", "What a shell has below the lowest energy that is counted, as in the 2s bands of N, O and F, is left out, so its count can be short.", "In our tests against measurement (in arXiv:1505.05245 and arXiv:2007.11150), r²SCAN put the d states of Zn and Cd 1.6 to 3.2 eV too high.", "Energies are from the Fermi level, and states are counted down to −12 eV, or −17 for Zn 3d. A shell may have gaps between its marks, so its centre is a mean and needn't be a level. Weight in a distant band can pull a mark far out, and the centre too.", "Densities of states are of both spins, and are converged to about 5%, except beside narrow peaks and in dips. Those at the Fermi level are averaged over about 0.1 eV, so beside a steep edge they take in its tail.", "The rest of the states lies in shells that aren't named, such as most elements' outer s, or in no orbital, as between the atoms. Most metals' empty p shells aren't projected on, so their neighbours' counts and shares take in part of that weight."], "values": {"filled_shells": {"V 3d": {"electrons_per_atom": 4.0, "centre_eV": -1.99, "lower_mark_eV": -5.8, "upper_mark_eV": -0.4}, "Zn 3d": {"electrons_per_atom": 9.9, "centre_eV": -7.82, "lower_mark_eV": -8.6, "upper_mark_eV": -7.1}, "N 2p": {"electrons_per_atom": 4.2, "centre_eV": -5.92, "lower_mark_eV": -7.2, "upper_mark_eV": -4.6}}, "states_at_the_fermi_level_per_eV_per_atom": 0.65, "mean_states_per_eV_per_atom_in_ranges_from_the_fermi_level": {"−1.5 to 0 eV": 0.62, "−0.3 to 0 eV": 0.5, "0 to 0.3 eV": 0.52, "0 to 1.5 eV": 0.8}, "shares_at_the_fermi_level_percent": {"V 3d": 85, "N 2p": 2, "Zn 3d": 1, "the rest": 12}, "states_at_the_fermi_level_per_eV_per_atom_of_its_element": {"V 3d": 1.29, "Zn 3d": 0.018, "N 2p": 0.084}}, "structure": {"origin_choice": 2, "cell": {"a": 11.007}, "sites": [["V", "48f", 0.4484, 0.125, 0.125], ["Zn", "16c", 0, 0, 0], ["Zn", "32e", 0.2101, 0.2101, 0.2101], ["N", "16d", 0.5, 0.5, 0.5]], "relaxed_in": "r²SCAN", "starting_structure": "a calculated one from the Alexandria database"}, "ground_state": {"method": "r²SCAN", "program": "our DFT code", "energy_above_hull_meV_per_atom": 48, "magnetic_order": "none"}, "notes_on_the_results": {"notes": ["Within 1.5 eV of the Fermi level the density of states, per eV and atom and averaged over about 0.1 eV, is highest (1.31) at +0.85 eV. It stays above half of that from +0.68 to +1.48 eV. Within 1.5 eV of the Fermi level it is lowest (0.29) at −0.25 eV."]}, "run_times": {"this_property": ["Our DFT code, r²SCAN single point with density of states (28 atoms, 6×6×6 k-mesh, 11×11×11 k-mesh for the density of states): 44 s on 16 vCPUs (Intel Xeon)."]}}